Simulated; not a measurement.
{"formula": "Sc4Ru2GaSn", "space_group": "R-3m", "property": "optical response and colour of a metal", "method": {"name": "r²SCAN", "program": "dft", "known_error": "In our tests on 21 metals, its reflectance near 633 nm missed the measured one by 4 percentage points in the median, but by 19 to 28 in copper, TiN and AuAl₂, and in an earlier test by 38 in VN."}, "notes": ["The spectrum is that of independent particles, without local fields or spin–orbit coupling. The free electrons' damping isn't calculated, but taken as 0.1 eV. The transitions between bands are smeared by 0.1 eV, and their lifetimes, which would smooth peaks and dips, are left out.", "A reflectance is a flat surface's at normal incidence, and the colour is that of its mirror reflection in daylight. They and ε are means over polarisations. The film is free-standing and has that mean ε, and the sunlight is AM1.5G. The sphere is far smaller than the wavelength, and a value for a range is a mean over photon energy. The dip is the lowest clear local minimum from 390 to 750 nm, and its place is only rough.", "The lowest plasmon is taken as the first energy at which ε₁ rises through zero with an ε₂ under 2, or under 5 if that zero is sharp. The strongest peak of energy loss can lie far higher. Over 8 eV ε₁ often grazes zero, so the plasmon can be many eV wide, and another zero could have counted. Its energy hasn't been tested against measurement."], "values": {"unscreened_plasma_energy_of_free_electrons_eV": 4.0, "polarisation_of_plasmon_and_onset": "none, as they are those of the mean ε", "lowest_plasmon_eV": 15.5, "interband_onset_eV": null, "reflectance_percent": {"450 nm": 46, "550 nm": 43, "633 nm": 39, "650 nm": 39}, "permittivity_at_633_nm": {"ε1": 5.6, "ε2": 12}, "dip_in_reflectance": {"wavelength_nm": 650, "reflectance_percent": 39}, "interband_ε2": {"0.5 eV": 34, "0.75 eV": 34, "1 eV": 42, "1.25 eV": 22, "1.5 eV": 17, "2 eV": 12, "3 eV": 17, "5 eV": 9.5}, "colour_CIELAB": {"L*": 71, "a*": -2, "b*": -4, "C*": 4}, "sunlight_absorbed_by_an_opaque_piece_percent": 47, "daylight_through_a_10_nm_film_percent": 30, "width_of_hyperbolic_range_eV": 0.0, "absorption_of_a_small_sphere_in_water_um2_per_um3": {"400 to 700 nm": 13, "700 to 1350 nm": 7.4}, "mean_interband_ε2_from_800_to_2500_nm": 30}, "structure": {"cell": {"a": 4.68, "c": 23.021}, "sites": [["Sc", "6c", 0, 0, 0.121], ["Sc", "6c", 0, 0, 0.3717], ["Ru", "6c", 0, 0, 0.2499], ["Ga", "3a", 0, 0, 0], ["Sn", "3b", 0, 0, 0.5]], "relaxed_in": "r²SCAN", "starting_structure": "a calculated one from the Alexandria database"}, "ground_state": {"method": "r²SCAN", "program": "dft", "energy_above_hull_meV_per_atom": 93, "magnetic_order": "none"}, "notes_on_the_results": {"notes": ["The mean ε₁ first rises through zero at 0.73 eV, but with an ε₂ of 37 that is too damped to count as a plasmon. The lowest zero that is sharp, or has little loss, is the plasmon at 15.50 eV.", "Up to 8 eV, the mean ε₂ of the transitions between bands has local peaks of 45 at 0.9 eV and 17 at 3.6 eV. It is already over 1 at 0.3 eV, the lowest energy that is looked at, so no onset is given. A clear window, in which it stays under 1 just above the plasmon, is looked for only where the plasmon lies under 5 eV.", "Between 0.5 and 5 eV, a small sphere of it in water absorbs with its most prominent peak at 1.74 eV, where its cross-section for each volume is 15 μm² per μm³ and ε is 0.08 + 11i. By 5 eV that cross-section has risen further, to 56. The sphere's plasmon needs ε₁ near −3.5 and a small ε₂."]}, "run_times": {"this_property": ["r²SCAN single point with independent-particle optics (8 atoms, 500 k-points, 125 bands, k·p interpolation between the k-points): 76 s on 4 vCPUs (AMD EPYC)."]}}